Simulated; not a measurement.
{"formula": "Tl3AlBr6", "space_group": "Cmc2_1", "property": "relaxed structure and formation energy", "method": {"name": "r²SCAN+rVV10", "program": "our DFT code"}, "notes": ["A learned potential took the relaxation's first steps, and DFT finished it. No distortion of lower symmetry was looked for, except any that an order of spins or orbitals brings, so the crystal may be unstable against one.", "The values with spin–orbit coupling rest on a further run, with no atom moved. All the others leave it out. In our tests on six compounds, our DFT code and VASP differed by 0.01 eV per atom on average in the coupling's effect on the formation energy.", "The hull is built from a list of measured and predicted phases of these elements, in the same method. Most of those were relaxed by a learned potential and then loosely by DFT, which in a few left the potential's cell as it was.", "Without spin–orbit coupling, which lowers free atoms of Tl, Pb, Bi and Po, the cohesive energy is too high.", "A label such as Tl1 counts that element's sites, in the structure's order.", "The formation energy is relative to hcp Tl, fcc Al and solid Br₂.", "Our list of phases has no other structure of this formula, so none was compared.", "Without spin–orbit coupling, the gap in r²SCAN+rVV10 of a halide of Tl or Pb is typically about 10% too narrow.", "With spin–orbit coupling a gap in r²SCAN+rVV10 is usually too narrow, so it needn't be nearer the real one than the gap without."], "caution": "Some of these results are doubtful; see the notes after them.", "structure": {"cell": {"a": 11.585, "b": 16.25, "c": 7.775}, "sites": [["Tl", "4a", 0, 0.0988, 0], ["Tl", "8b", 0.1779, 0.4058, 0.0309], ["Al", "4a", 0, 0.2938, 0.5933], ["Br", "4a", 0, 0.2647, 0.3048], ["Br", "4a", 0, 0.4355, 0.6388], ["Br", "8b", 0.1639, 0.2432, 0.7261], ["Br", "8b", 0.17, 0.0113, 0.2701]], "relaxed_in": "r²SCAN+rVV10", "before_relaxation": {"source": "a calculated one from the Alexandria database", "space_group": "Cmc2_1", "cell": {"a": 12.708, "b": 16.449, "c": 8.052}, "sites": [["Tl", "4a", 0, 0.092, 0], ["Tl", "8b", 0.199, 0.4075, 0.0407], ["Al", "4a", 0, 0.3086, 0.6086], ["Br", "4a", 0, 0.2958, 0.3222], ["Br", "4a", 0, 0.4459, 0.6892], ["Br", "8b", 0.1496, 0.2489, 0.7249], ["Br", "8b", 0.1601, 0.0138, 0.2738]]}}, "values": {"formation_energy_eV_per_atom": -1.057, "energy_above_hull_meV_per_atom": 50, "cohesive_energy_eV_per_atom": 3.03, "band_gap_eV": 3.43, "gap_is_direct": false, "least_direct_gap_eV": 3.52, "density_g_per_cm3": 5.08, "volume_Å3_per_atom": 36.6, "magnetic_order": "none", "formation_energy_with_spin_orbit_eV_per_atom": -1.005, "band_gap_with_spin_orbit_eV": 3.17, "least_direct_gap_with_spin_orbit_eV": 3.24, "dimensions_of_bonding": 3, "is_polar": true, "nearest_neighbours_Å": {"Al–Br": 2.29, "Tl–Br": 3.01}, "neighbours": {"Tl1": "7 Br (4 at 3.21, 1 at 3.59 and 2 at 3.69 Å)", "Tl2": "5 Br at 3.01 to 3.55 Å [2 more Br at 3.71 to 3.75 Å]", "Al": "4 Br (1 at 2.29, 2 at 2.31 and 1 at 2.33 Å) [AlBr₄ tetrahedron]", "Br1": "1 Al at 2.29 Å and 1 Tl at 3.59 Å (Al–Br–Tl 143°)", "Br2": "1 Al at 2.33 Å and 2 Tl at 3.41 Å", "Br3": "1 Al at 2.31 Å and 3 Tl (1 at 3.39, 1 at 3.55 and 1 at 3.69 Å)", "Br4": "4 Tl (1 at 3.01, 1 at 3.08 and 2 at 3.21 Å)"}, "lowest_mixture_of_other_formulas": [{"formula": "TlAlBr4", "space_group": "P2/c", "share_of_atoms": 0.6, "formation_energy_eV_per_atom": -1.209, "structure_is_from": "the Materials Project"}, {"formula": "TlBr", "space_group": "Pm-3m", "share_of_atoms": 0.4, "formation_energy_eV_per_atom": -0.954, "structure_is_from": "the Materials Project"}], "energy_above_that_mixture_meV_per_atom": 50}, "notes_on_the_results": {"notes": ["The crystal's relaxation moved far from the starting structure.", "Through its 7 Br, Tl1 shares edges with 6 Tl and 1 Al, and corners with 4 Tl and 1 Al. Through its 5 Br, Tl2 shares edges with 2 Tl, and corners with 7 Tl (Tl–Br–Tl 74 to 144°) and 3 Al. Through its 4 Br, Al shares an edge with 1 Tl, and corners with 7 Tl.", "The crystal's strongest bonds, judged by their lengths, formed chains before its relaxation, and now form a three-dimensional network. A bond that joins them, Tl–Br, has shortened from 3.69 to 3.41 Å.", "No moments survive from a start with parallel spins.", "The band gap is indirect, from a point near k = (0.72, 0, 0.44) to the zone-boundary point k = (0, 1, 0). The least direct gap lies at the zone-boundary point k = (0, 1, 0). Here k is in the reciprocal axes of the conventional cell."], "on_the_method": {"known_error": "On compounds with a large volume per atom in our tests, it missed measured formation enthalpies by 0.06 eV per atom and volumes by 1.7% on average. Its competing phases and elements may have used any of our builds. Put on one zero, their energies agreed within 0.13 meV per atom in nine of ten, but about one magnetic run in fifty ended in another state."}}, "run_times": {"relaxation_and_ground_state": ["The learned potential PET-MAD, first guess at the structure, which DFT may not use (20 atoms): 11 s on 4 vCPUs (Intel Xeon).", "Our DFT code, r²SCAN+rVV10 single point (20 atoms, 16 k-points, spin-polarised): 7 s on 16 vCPUs (AMD EPYC).", "Our DFT code, r²SCAN+rVV10 single point (20 atoms, 8 k-points): 9 s on 4 vCPUs (AMD EPYC).", "Our DFT code, r²SCAN+rVV10 relaxation, 2 runs (20 atoms): 8 s (75 k-points, 2 steps) and 14 s (16 k-points, 10 steps) on 16 vCPUs (AMD EPYC).", "Our DFT code, r²SCAN+rVV10 single point with band energies, 3 runs (20 atoms, 16 k-points): from 5 s (bands at 10 k-points) to 10 s (bands at 42 k-points) on 16 vCPUs (AMD EPYC), summing to 21 s.", "Our DFT code, r²SCAN+rVV10+SOC single point with band energies, 2 runs (20 atoms, 8 k-points): 18 s (with a search for the band edges over many further k-points) and 46 s (bands at 12 k-points) on 16 vCPUs.", "Together these used 32 vCPU-minutes."]}}